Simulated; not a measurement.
{"formula": "AgInSeS", "space_group": "Cc", "property": "point defect", "of": {"defect": "Se vacancy"}, "method": {"name": "HSE06 supercell at one k-point, with the atoms held where r²SCAN+rVV10 left them after a search in PBEsol, and corrected for its size", "program": "VASP 6.6.1, with our DFT code for the band gap and the permittivities, and pydefect 0.10.1 for the correction", "known_error": "Seven anion vacancies' levels were 0.5 eV from measured ones on average."}, "notes": ["Charges from +2 to −2 were calculated, in a supercell of 48 atoms whose images lie 11.1 Å apart. There, at one mean-value k-point, away from Γ, VASP relaxed 13 defect structures with PBEsol, and then, with r²SCAN+rVV10, the best at each charge that the defect held. A relaxation stops, often at its first step in the second functional, once it is predicted to gain under 4 meV more in the first or 8 meV in the second, and that gain is counted. One that runs out of steps may have up to 50 meV left. The size correction (after Kumagai and Oba) uses a static permittivity of 10.2 to 11.0 by axis.", "The remaining notes are on the crystal's structure and ground state.", "r²SCAN+rVV10 puts Cu's and Ag's filled d levels too high, so such a compound's gap is typically 0.6 to 1.1 eV too narrow, and can close."], "structure": {"cell": {"a": 8.453, "b": 8.481, "c": 7.111, "beta": 126.01}, "sites": [["Ag", "4a", 0, 0.1519, 0], ["In", "4a", 0.0113, 0.3753, 0.504], ["Se", "4a", 0.1328, 0.1187, 0.746], ["S", "4a", 0.1329, 0.3884, 0.2602]], "relaxed_in": "r²SCAN+rVV10", "starting_structure": "a calculated one from the Open Quantum Materials Database"}, "values": {"host_band_gap_eV": 1.22, "stable_charges": [2, 0], "transition_levels": [{"charges": "+2/0", "above_valence_band_eV": 0.38, "below_conduction_band_eV": 0.84}]}, "ground_state": {"method": "r²SCAN+rVV10", "program": "our DFT code", "energy_above_hull_meV_per_atom": 5, "magnetic_order": "none"}, "notes_on_the_results": {"notes": ["VASP then ran HSE06 on four of the defect's structures and on the perfect cell, with the atoms held. Those are the states that were stable in r²SCAN or might become so, and the hybrid hasn't tested any other charge. The valence-band top is the perfect cell's highest level, moved by r²SCAN's step from its k-point to the true top, and the gap of 1.2 eV is HSE06's by our DFT code.", "As the Fermi level rises through the gap, the defect's charge goes from +2 to 0. (+2/0) lies 0.38 eV above the valence-band top and 0.84 eV below the conduction-band bottom. It takes more than one electron at once (negative U), and there the charge +1 lies at most 0.38 eV higher (as 0 with a free hole). No negative state was found to be stable in the gap (though the crossing (0/−1) lies only 0.47 eV inside the conduction band).", "Counting from the valence-band top, the study from r²SCAN+rVV10's energies, in the same gap, has (+2/0) at 0.22 eV.", "At a charge of +2, its 2 nearest In (at first 2.59 Å away) move about 0.85 Å outwards, and its 2 nearest Ag (at first 2.64 to 2.70 Å away) move about 0.5 Å outwards. At a charge of 0, its 2 nearest In (at first 2.59 Å away) move about 0.5 Å inwards, and its 2 nearest Ag (at first 2.64 to 2.70 Å away) move about 0.5 Å outwards."]}, "run_times": {"this_property": ["Our DFT code, r²SCAN single point, 2 runs (8 atoms): 11 s (48 k-points) and 23 s (200 k-points) on 4 vCPUs (AMD EPYC).", "Our DFT code, r²SCAN single point with band energies (8 atoms, 120 k-points, bands at 172 k-points): 20 s on 16 vCPUs (AMD EPYC).", "Our DFT code, r²SCAN single point with band energies, 2 runs (8 atoms): 12 s (100 k-points, bands at 4 k-points) and 19 s (120 k-points, bands at 5 k-points) on 4 vCPUs (AMD EPYC).", "Our DFT code, HSE06 single point with band energies (8 atoms, 75 k-points, bands at 1 k-point): 78 s on 16 vCPUs (AMD EPYC).", "Our DFT code, r²SCAN DFPT Γ-point phonons, permittivity and Born charges with their ground state (8 atoms, 200 k-points, further k-points of its own for the field's response): 2.6 min on 16 vCPUs (AMD EPYC).", "pydefect, finite-size charge corrections, 19 runs: 2 to 4 s each on 4 vCPUs, summing to 46 s.", "Its runs, timed or not, include those on the perfect crystal, and the semilocal search for the defect's structures."]}}